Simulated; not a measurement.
{"formula": "LaRhF6", "space_group": "R-3", "property": "surface energy and band edges", "of": {"face": "(0 0 0 1)", "termination": "half a plane of Rh, with 3 F at 1.18 Å beneath it as cut"}, "method": {"name": "r²SCAN on a slab", "program": "dft"}, "notes": ["The cut leaves half of one plane on each side, and a face that ends in a whole plane can have very different values.", "The cut breaks 12.3 Rh–F (1.98 Å) bonds per nm², for the two new faces together.", "The slab is bare and stoichiometric. A learned potential (PET-OMat) chose its cut and starting positions, from which r²SCAN relaxed it, with its middle held.", "The remaining notes are on the crystal's structure and ground state.", "In our tests on compounds of Rh, Ir, Pd, Pt or Au with oxygen or a halogen, the gap in r²SCAN was typically 30 to 50% narrower than HSE06's, which may itself be too wide."], "caution": "Some of these results are doubtful; see the notes after them.", "values": {"surface_energy_J_per_m2": null, "ionisation_energy_eV": null, "electron_affinity_eV": null}, "structure": {"cell": {"a": 5.312, "c": 15.216}, "sites": [["La", "3a", 0, 0, 0], ["Rh", "3b", 0, 0, 0.5], ["F", "18f", 0.0406, 0.3617, 0.2439]], "relaxed_in": "r²SCAN", "starting_structure": "a calculated one, made by putting other elements into a structure from the Materials Project or the Crystallography Open Database and relaxing it with the learned potential PET-OMat", "slab": {"atoms": 64, "thickness_A": 20.3, "surface_cell": {"a": 5.31, "b": 9.2, "gamma": 90.0}}}, "ground_state": {"method": "r²SCAN", "program": "dft", "energy_above_hull_meV_per_atom": 91, "magnetic_order": "none"}, "notes_on_the_results": {"notes": ["More than 3.5 Å below the face, neighbouring atoms move 0.7 Å against each other as the slab relaxes, so it may no longer be a piece of this crystal. So its figures are unreliable, and none is given as a value."], "on_the_method": {"known_error": "None applies, since it gives no value."}}, "run_times": {"this_property": ["The learned potential PET-OMat, first guess at the structure, which DFT may not use (8 atoms): 12 s on 4 vCPUs (AMD EPYC).", "The learned potential PET-OMat, screening and relaxations of candidate slabs, 3 runs (at most 128 atoms): from 2.0 min (1 face) to 12 min (14 faces) on 16 vCPUs, summing to 16 min.", "r²SCAN relaxation in a fixed cell (24 atoms, 12 k-points, cell with vacuum, 10 steps): 45 s on 4 vCPUs (Intel Xeon 6975P-C).", "r²SCAN relaxation in a fixed cell, 5 runs (cell with vacuum): from 28 s (48 atoms, 8 k-points, 8 steps) to 2.2 min (48 atoms, 8 k-points, 19 steps) on 16 vCPUs, summing to 6.3 min.", "r²SCAN single point, 5 runs: from 6 s (8 atoms, 112 k-points) to 25 s (24 atoms, 16 k-points, cell with vacuum) on 4 vCPUs, summing to 59 s.", "r²SCAN single point, 6 runs: from 10 s (16 atoms, 168 k-points) to 48 s (64 atoms, 24 k-points, cell with vacuum) on 16 vCPUs, summing to 2.2 min.", "r²SCAN single point with band energies, 2 runs (cell with vacuum): 41 s (40 atoms, 16 k-points, bands at 38 k-points) and 82 s (64 atoms, 24 k-points, bands at 22 k-points) on 16 vCPUs.", "r²SCAN single point with band energies, 2 runs (8 atoms, bands at 1 k-point): 3 s (81 k-points) and 3 s (4×4×4 k-mesh) on 4 vCPUs (AMD EPYC).", "HSE06 single point with band energies (8 atoms, 81 k-points, bands at 5 k-points): 13 s on 16 vCPUs (AMD EPYC).", "HSE06 single point (24 atoms, 9 k-points, cell with vacuum): 19 s on 16 vCPUs (AMD EPYC).", "Together these used 7.4 vCPU-hours.", "These runs were for 4 cuts of its faces together."]}}